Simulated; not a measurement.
{"formula": "Sc4NiRh2Ag", "space_group": "R-3m", "property": "optical response and colour of a metal", "method": {"name": "r²SCAN", "program": "dft", "known_error": "In our tests on 21 metals, its reflectance near 633 nm missed the measured one by 4 percentage points in the median, but by 19 to 28 in copper, TiN and AuAl₂, and in an earlier test by 38 in VN."}, "notes": ["The spectrum is that of independent particles, without local fields or spin–orbit coupling. The free electrons' damping isn't calculated, but taken as 0.1 eV. The transitions between bands are smeared by 0.1 eV, and their lifetimes, which would smooth peaks and dips, are left out.", "A reflectance is a flat surface's at normal incidence, and the colour is that of its mirror reflection in daylight. They and ε are means over polarisations. The film is free-standing and has that mean ε, and the sunlight is AM1.5G. The sphere is far smaller than the wavelength, and a value for a range is a mean over photon energy. The dip is the lowest clear local minimum from 390 to 750 nm, and its place is only rough.", "The lowest plasmon is taken as the first energy at which ε₁ rises through zero with an ε₂ under 2, or under 5 if that zero is sharp. The strongest peak of energy loss can lie far higher. Over 8 eV ε₁ often grazes zero, so the plasmon can be many eV wide, and another zero could have counted. Its energy hasn't been tested against measurement."], "values": {"unscreened_plasma_energy_of_free_electrons_eV": 4.93, "polarisation_of_plasmon_and_onset": "none, as they are those of the mean ε", "lowest_plasmon_eV": 12.4, "interband_onset_eV": null, "reflectance_percent": {"450 nm": 32, "550 nm": 36, "633 nm": 51, "650 nm": 53}, "permittivity_at_633_nm": {"ε1": -3.7, "ε2": 8.6}, "dip_in_reflectance": {"wavelength_nm": 510, "reflectance_percent": 29}, "interband_ε2": {"0.5 eV": 96, "0.75 eV": 39, "1 eV": 16, "1.25 eV": 10, "1.5 eV": 9.1, "2 eV": 8.0, "3 eV": 9.0, "5 eV": 11}, "plasmonic_quality_−ε1/ε2_at_633_nm": 0.44, "colour_CIELAB": {"L*": 68, "a*": 13, "b*": 9, "C*": 16}, "sunlight_absorbed_by_an_opaque_piece_percent": 40, "daylight_through_a_10_nm_film_percent": 51, "width_of_hyperbolic_range_eV": 0.0, "absorption_of_a_small_sphere_in_water_um2_per_um3": {"400 to 700 nm": 22, "700 to 1350 nm": 7.8}, "mean_interband_ε2_from_800_to_2500_nm": 27}, "structure": {"cell": {"a": 4.589, "c": 22.565}, "sites": [["Sc", "6c", 0, 0, 0.12], ["Sc", "6c", 0, 0, 0.3712], ["Ni", "3a", 0, 0, 0], ["Rh", "6c", 0, 0, 0.2506], ["Ag", "3b", 0, 0, 0.5]], "relaxed_in": "r²SCAN", "starting_structure": "a calculated one from the Alexandria database"}, "ground_state": {"method": "r²SCAN", "program": "dft", "energy_above_hull_meV_per_atom": 35, "magnetic_order": "none"}, "notes_on_the_results": {"notes": ["The mean ε₁ first rises through zero at 2.28 eV, but with an ε₂ of 6.2 that is too damped to count as a plasmon. The lowest zero that is sharp, or has little loss, is the plasmon at 12.40 eV.", "Up to 8 eV, the mean ε₂ of the transitions between bands has local peaks of 15 at 3.7 eV and 4.6 at 7.3 eV. It is already over 1 at 0.3 eV, the lowest energy that is looked at, so no onset is given. A clear window, in which it stays under 1 just above the plasmon, is looked for only where the plasmon lies under 5 eV.", "Between 0.5 and 5 eV, a small sphere of it in water absorbs with its most prominent peak at 2.20 eV, where its cross-section for each volume is 31 μm² per μm³ and ε is −1.2 + 6.6i. By 5 eV that cross-section has risen further, to 46. The sphere's plasmon needs ε₁ near −3.5 and a small ε₂.", "From 4.23 eV to 4.36 eV, ε₁ is negative for one polarisation and positive for another. But to count as hyperbolic it has to be larger in size than ε₂ in both, and no such range is 0.05 eV wide. Within that stretch it comes nearest at 4.28 eV, where ε is 0.28 + 11i across c and −1.5 + 12i along c."]}, "run_times": {"this_property": ["r²SCAN single point with independent-particle optics (8 atoms, 500 k-points, 135 bands, k·p interpolation between the k-points): 69 s on 4 vCPUs (AMD EPYC)."]}}